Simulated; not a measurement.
{"material": "amorphous Hf₅₀Si₂₉La₂₁ oxide", "nominal_atomic_percent": {"Hf": 17.27, "La": 7.25, "O": 65.46, "Si": 10.02}, "how_its_cells_were_made": "The learned potential PET-MAD-S 1.6 cooled 6 melts of about 100 atoms (starting temperature 4100 to 4500 K) at 89 to 99 K/ps, with its pressure corrected to DFT's, to 45% of their starting temperature, and then to 300 K in a few ps. VASP, in r²SCAN+rVV10 without spin, then relaxed each glass's atoms and volume at 0 K. Springs kept the hot anions from pairing. So fast a quench leaves more disorder than a real glass has, and the composition may really crystallise or unmix.", "cells": 6, "density": {"method": "The volume that VASP's r²SCAN+rVV10 gave after the learned potential's quench.", "known_error": "It was 4% from the measured density (root mean square) in 45 oxide glasses and dense films.", "g_per_cm3": 6.71}, "thermal_conductivity": {"method": "Calculated by the harmonic theory of Allen and Feldman, in r²SCAN+rVV10 without spin, by our plane-wave PAW DFT code. That relaxed each cell's atoms again at its volume, to 0.003 eV/Å, and found its force constants by perturbation theory, at 500 eV and Γ. They were interpolated to 4×4×4 wavevectors, with the long-ranged forces of the Born charges. A mode's diffusivity sums its couplings to the others by the heat flux, and we gave that sum's delta function a Gaussian's standard deviation of 1.1 to 1.2 meV, which is four spacings of the lower half of the modes. The modes have Bose–Einstein statistics, and the structure is frozen at every temperature. Anharmonicity, the long free paths of sound waves, any electrons' heat and a film's interfaces are left out.", "known_error": "It usually reads low, and it failed its check on films. For about 55 bulk oxide glasses at room temperature, it gave a median 0.8 of the measured value, and 0.65 to 1.1 for eight in ten. About a quarter of those were measured as diffusivities, which we multiplied by our own heat capacities. For 19 oxide and nitride films the median was 0.8 too, but that range was 0.5 to 1.6, and it predicted the changes between one laboratory's films no better than assuming none. In–Zn and In–Ga–Zn oxides read 0.45 to 0.75, and no oxide of Hf or Zr could be checked. Other temperatures are nearly unchecked, and the cold values can be much lower still, as Si₃N₄'s was at 100 K.", "numerical_tests": "In tests on three to fourteen oxide cells each, other k-points, a higher cutoff or HSE06 moved the value at 300 K by under 2%. Twice the atoms moved Al₂O₃'s by 2%, and SiO₂'s by −1 ± 8%. VASP's force constants, with our own sum, agreed within 3% in two cells.", "cautions": ["Some of these results are doubtful; see the notes after them."], "at_300_k_w_per_m_k": 0.668, "its_standard_error_over_the_cells": 0.01, "by_cell_at_300_k_w_per_m_k": {"1": 0.633, "2": 0.672, "3": 0.639, "4": 0.683, "5": 0.675, "6": 0.707}, "thermal_diffusivity_at_300_k_mm2_per_s": 0.299, "by_temperature_w_per_m_k": {"100 K": 0.35, "150 K": 0.47, "200 K": 0.558, "250 K": 0.622, "300 K": 0.668, "400 K": 0.727, "500 K": 0.761, "600 K": 0.782}, "notes_on_the_results": {"cautions": ["In cell 1, some interpolated modes away from Γ are imaginary, and are left out."]}}, "minimum_thermal_conductivity": {"method": "Cahill and Pohl's formula, for comparison, with the speeds of sound from Voigt's averages of VASP's r²SCAN+rVV10 elastic constants. For those a learned potential proposed how the ions follow a strain.", "known_error": "For about 75 oxides and nitrides, the value at 300 K was a median 1.0 times the measured one, and 0.7 to 1.6 for eight in ten. Such cells' Young's moduli average about a fifth under the measured ones, so the speeds are probably a tenth low.", "longitudinal_and_transverse_speeds_km_per_s": [4.69, 2.51], "at_300_k_w_per_m_k": 0.87, "at_high_temperature_w_per_m_k": 0.96}, "thermodynamics": {"method": "Our harmonic sums over the same r²SCAN+rVV10 modes of our DFT code, at constant volume.", "known_error": "They weren't checked against measurements. They leave out anharmonicity, expansion, the glass transition and the configurational entropy.", "heat_capacity_j_per_g_k": {"100 K": 0.143, "150 K": 0.21, "200 K": 0.262, "250 K": 0.302, "300 K": 0.333, "400 K": 0.374, "500 K": 0.4, "600 K": 0.416}, "vibrational_entropy_at_300_k_j_per_k_and_mole_of_atoms": 19.6, "zero_point_energy_mev_per_atom": 75.1}, "vibrations": {"method": "Our sums over the same harmonic r²SCAN+rVV10 modes and Allen–Feldman diffusivities of our DFT code, with the cells pooled. A participation ratio is 1 where all atoms share a mode's energy equally.", "known_error": "They weren't checked against measurements. In four cells of various glasses, VASP's wavenumbers agreed within about 5 cm⁻¹ (root mean square). So small a cell describes the lowest band poorly, and overstates a localised mode's participation ratio.", "columns": ["per cent of the modes", "their mean diffusivity in mm²/s", "per cent of the conductivity at 300 K", "their mean participation ratio at Γ", "per cent of the infrared intensity at Γ, by the Born charges of every cell"], "by_wavenumber_per_cm": {"0 to 100": [10.4, 0.506, 24.1, 0.21, 1.0], "100 to 200": [18.1, 0.329, 26.4, 0.31, 5.7], "200 to 300": [14.8, 0.24, 14.6, 0.36, 13.2], "300 to 400": [13.1, 0.266, 12.8, 0.33, 16.4], "400 to 500": [11.8, 0.264, 9.9, 0.32, 14.4], "500 to 600": [10.6, 0.247, 7.0, 0.28, 12.7], "600 to 700": [5.5, 0.242, 3.0, 0.21, 6.7], "700 to 800": [4.1, 0.099, 0.7, 0.11, 4.2], "800 to 900": [3.4, 0.07, 0.3, 0.08, 6.8], "900 to 1000": [5.1, 0.141, 0.7, 0.11, 10.8], "1000 to 1100": [2.7, 0.157, 0.3, 0.07, 7.0], "1100 to 1200": [0.4, 0.081, 0.0, 0.03, 1.3]}}, "dielectric_response": {"method": "Perturbation theory in r²SCAN+rVV10 by our DFT code, on a shifted 2×2×2 mesh, with the ions' part from the harmonic modes at Γ. One soft mode can dominate that part in a cell, so these are medians over every cell.", "known_error": "These weren't themselves checked against measurements. In 356 oxide cells both constants were a median 2% above those of a method in VASP, whose static constant erred by about 25% against measured oxides. That one was 1.6 to 1.8 times too high for five of nine films with much La or Zr, and only 0.4 to 0.6 of the four highest measured constants, those of Nb₂O₅, SrTa₂O₆, LaLuO₃ and a bismuth borate.", "electronic_dielectric_constant": 3.65, "static_dielectric_constant": 15.8, "mean_born_charges_e": {"Hf": 4.76, "La": 4.15, "O": -2.24, "Si": 3.41}}, "run_times": ["r²SCAN+rVV10 relaxation, perturbation theory with a field and Allen–Feldman sums in our DFT code, 6 runs (96 to 104 atoms): 573 to 756 s each on 16 vCPUs (AMD EPYC)."]}